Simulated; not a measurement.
{"formula": "K6MnS4", "space_group": "P6_3mc", "property": "surface energy and band edges", "of": {"face": "(1 0 -1 0)", "termination": "K, with 2 K at 0.77 Å beneath it as cut"}, "method": {"name": "r²SCAN+rVV10 on a slab, with HSE06 for the band edges that are marked so", "program": "dft", "known_error": "Magnets with a gap are untested, and on ten faces of other crystals ionisation energies were on average 0.8 eV too low in r²SCAN and 0.4 eV off in HSE06, and up to 1.7 and 1.1 too low."}, "notes": ["The slab was started in the crystal's magnetic order, and no other was tried at the face.", "The band edges are the crystal's own, and leave out the face's states in the gap.", "The moments are sizes, for each element's outermost atoms, however deep those lie. Each is within a sphere whose radius is about 0.4 of its atom's shortest bond, so a change in that bond at the face changes the value by that alone.", "The cut breaks 13.4 K–S (3.11 to 3.67 Å) bonds per nm², for the two new faces together.", "The slab's atoms weren't shaken in DFT, so any distortion that orders the orbitals at the face may have been missed. In our tests with a U on six faces whose ions have a choice of orbitals, shaking lowered two surface energies, by 12 and 23%.", "The slab is bare and stoichiometric. A learned potential (PET-OMat) chose its cut and starting positions, from which r²SCAN+rVV10 relaxed it, with its middle held. A reconstruction may have been missed.", "The remaining notes are on the crystal's structure and ground state.", "Without a U, the gap in r²SCAN+rVV10 of a compound with moments on an open d shell can be several times too narrow.", "r²SCAN+rVV10 can choose the wrong magnetic order, or give one to a crystal that really has none."], "caution": "Some of these results are doubtful; see the notes after them.", "values": {"surface_energy_J_per_m2": 0.35, "ionisation_energy_eV": 2.48, "electron_affinity_eV": 0.59, "ionisation_energy_hse06_eV": 3.02, "electron_affinity_hse06_eV": 0.25, "gap_at_face_eV": 1.66, "empty_surface_states_below_conduction_bottom_eV": 0.23, "tensile_surface_stress_averaged_over_directions_N_per_m": 0.0, "outer_atoms_move_out_from_slab_middle_A": {"K": -0.19}, "moment_within_spheres_of_topmost_atoms_μB": {"Mn": 4.19}, "their_moment_within_spheres_in_the_crystal_μB": {"Mn": 4.19}}, "structure": {"cell": {"a": 9.815, "c": 7.583}, "sites": [["K", "6c", 0.1467, 0.8533, 0], ["K", "6c", 0.4717, 0.5283, 0.3199], ["Mn", "2b", "1/3", "2/3", 0.704], ["S", "2b", "1/3", "2/3", 0.0272], ["S", "6c", 0.196, 0.804, 0.6048]], "relaxed_in": "r²SCAN+rVV10", "starting_structure": "a measured one from the Crystallography Open Database", "slab": {"atoms": 66, "thickness_A": 25.5, "surface_cell": {"a": 7.58, "b": 9.81, "gamma": 90.0}}}, "ground_state": {"method": "r²SCAN+rVV10", "program": "dft", "energy_above_hull_meV_per_atom": 0, "magnetic_order": "antiferromagnetic"}, "notes_on_the_results": {"notes": ["The lowest of the face's empty states lies only 0.82 eV under the vacuum level, and so may reach well outside the face."]}, "run_times": {"this_property": ["The learned potential PET-OMat, first guess at the structure, which DFT may not use (22 atoms): 10 s on 4 vCPUs (Intel Xeon).", "The learned potential PET-OMat, screening and relaxations of candidate slabs, 4 runs: from 1.9 min (at most 96 atoms, 1 face) to 6.1 min (at most 96 atoms, 11 faces) on 16 vCPUs (AMD EPYC), summing to 14 min.", "r²SCAN+rVV10 relaxation in a fixed cell, 5 runs (spin-polarised, cell with vacuum): from 60 s (44 atoms, 6 k-points, 5 steps) to 2.8 min (88 atoms, 2 k-points, 8 steps) on 16 vCPUs (AMD EPYC), summing to 8.1 min.", "r²SCAN+rVV10 relaxation in a fixed cell (132 atoms, 6 k-points, spin-polarised, cell with vacuum, 5 steps): 7.9 min on 32 vCPUs (AMD EPYC).", "r²SCAN+rVV10 single point, 15 runs (spin-polarised): from 13 s (22 atoms, 3×3×3 k-mesh) to 7.8 min (132 atoms, 6 k-points, cell with vacuum) on 16 vCPUs (AMD EPYC), summing to 30 min.", "r²SCAN+rVV10 single point (132 atoms, 24 k-points, spin-polarised, cell with vacuum): 37 min on 32 vCPUs (Intel Xeon).", "r²SCAN+rVV10 single point with band energies, 4 runs (spin-polarised): from 13 s (22 atoms, 3×3×3 k-mesh, bands at 1 k-point) to 14 min (132 atoms, 6 k-points, bands at 14 k-points, cell with vacuum) on 16 vCPUs (AMD EPYC), summing to 26 min.", "HSE06 single point with band energies (22 atoms, 3×3×3 k-mesh, bands at 1 k-point, spin-polarised): 94 s on 16 vCPUs (AMD EPYC).", "HSE06 single point, 3 runs (spin-polarised, cell with vacuum): from 2.9 min (44 atoms, 4 k-points) to 8.1 min (88 atoms, 2 k-points) on 16 vCPUs (AMD EPYC), summing to 15 min.", "Together these used 49 vCPU-hours.", "These runs were for 3 cuts of its faces together."]}}